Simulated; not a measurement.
{"formula": "Ir2AuZn8", "space_group": "Cmmm", "property": "Mössbauer parameters", "of": {"nucleus": "197Au"}, "method": {"name": "r²SCAN", "program": "dft", "known_error": "Those of linear gold(I) were 11 to 38% too small, and those of square-planar gold(III) up to 1.9 mm/s off, most of all where the measured one is near zero."}, "notes": ["Spin–orbit coupling is left out, which can move the gradients at and beside Ir and Au. In our tests it moved some heavy elements' by next to nothing, and Bi's in Bi₂Se₃ by over half.", "The line was fitted to shifts from −1.47 to +2.45 mm/s, so one outside that range may be further off."], "values": {"sites": {"Au": {"isomer_shift_mm_per_s": null, "quadrupole_splitting_mm_per_s": -1.89, "Vzz_1e21_V_per_m2": -17.8, "asymmetry": 0.05, "Vzz_axis": "along a (towards a neighbouring Zn)"}}}, "structure": {"cell": {"a": 7.825, "b": 10.208, "c": 4.174}, "sites": [["Ir", "4i", 0, 0.1256, 0], ["Au", "2c", 0.5, 0, 0.5], ["Zn", "4h", 0.165, 0, 0.5], ["Zn", "4j", 0, 0.2501, 0.5], ["Zn", "8p", 0.1691, 0.3615, 0]], "relaxed_in": "r²SCAN", "starting_structure": "a calculated one from the Alexandria database"}, "ground_state": {"method": "r²SCAN", "program": "dft", "energy_above_hull_meV_per_atom": 70, "magnetic_order": "none"}, "notes_on_the_results": {"notes": ["The parameters are for atoms at rest. Velocities are for the γ ray of 77.3 keV. The splitting has the sign of eQVzz, for the ground level's tabulated quadrupole moment Q of +547 mb (Stone, IAEA, INDC(NDS)-0833, 2021).", "At Au the isomer shift comes out as +3.93 mm/s.", "By Löwdin's projections in the DFT code, Au's d orbitals hold 9.76 electrons, and dxy + dx²−y² − (dxz + dyz)/2 − dz² is +0.01, with z along the axis of Vzz. These counts move charge from anions to cations, so they compare only between sites with like neighbours, and to about 0.03 electron. A positive imbalance makes Vzz more positive, but uneven p orbitals, which aren't counted, often outweigh it.", "The isomer shift is against a source in Pt, from the density at the nucleus by a straight line that is fitted to the measured shifts of 12 sites. It misses those by nearly a fifth of their range, so the shift isn't given as a value."]}, "run_times": {"this_property": ["r²SCAN single point with electric field gradients (11 atoms, 1,200 k-points): 1.8 min on 4 vCPUs (Intel Xeon).", "r²SCAN single point with electric field gradients on a coarser k-mesh as a check (11 atoms, 540 k-points): 32 s on 4 vCPUs (Intel Xeon).", "r²SCAN single point (11 atoms, 540 k-points): 29 s on 4 vCPUs (AMD EPYC).", "Together these used 11 vCPU-minutes."]}}